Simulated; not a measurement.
{"formula": "ZrO2", "space_group": "P2_1/c", "property": "point defect", "of": {"defect": "Sn on Zr's site"}, "method": {"name": "DD-RSH-CAM supercell at one k-point, with the atoms relaxed from where r²SCAN left them after a search in PBEsol, and corrected for its size, with r²SCAN's changes of energy in a larger supercell of 144 atoms", "program": "VASP 6.6.1, with our DFT code for the band gap and the permittivities, and pydefect 0.10.1 for the correction", "known_error": "This sort of defect wasn't checked systematically, but donors' levels deeper than 0.1 eV were 0.4 eV from measured ones on average, and anion vacancies' 0.2 eV; those tests had no larger supercell and no relaxation in the hybrid. This method failed a later check on impurities of many sorts, though it would have passed without the cases in Ge. It missed 6 of 24 measured levels, and we allowed at most a fifth. With each missed one put at a band edge, it was off by 19% of the gap on average, and a guess of mid-gap by 28%. That leaves out 82 more, which it hadn't settled or hadn't been run for. Of the 17 in hosts other than Ge it missed 3, and was off by 14%, against that guess's 25%."}, "notes": ["Charges from +2 to −2 were calculated, in a supercell of 72 atoms whose images lie 9.6 Å apart. There, at one mean-value k-point, away from Γ, VASP relaxed 48 defect structures with PBEsol, and then, with r²SCAN, the best at each charge that the defect held. A relaxation stops, often at its first step in the second functional, once it is predicted to gain under 4 meV more in the first or 8 meV in the second, and that gain is counted. One that runs out of steps may have up to 50 meV left. The size correction (after Kumagai and Oba) uses a static permittivity of 17 to 23 by axis.", "An electron that might trap itself beside it wasn't sought. This Sn has no valence electron left to give once the defect's charge is 0, so at +2 the further holes are on the host's atoms. Only the nearest neighbours are listed, so longer bonds may be left out.", "The remaining notes are on the crystal's structure and ground state.", "The gap in r²SCAN is typically 20 to 30% too narrow, by our tests."], "caution": "Some of these results are doubtful; see the notes after them.", "structure": {"cell": {"a": 5.154, "b": 5.225, "c": 5.332, "beta": 99.41}, "sites": [["Zr", "4e", 0.2239, 0.0422, 0.2903], ["O", "4e", 0.0503, 0.7427, 0.5222], ["O", "4e", 0.4313, 0.1674, 0.6551]], "relaxed_in": "r²SCAN", "starting_structure": "a measured one from the Crystallography Open Database"}, "values": {"host_band_gap_eV": 6.27, "stable_charges": null, "transition_levels": [{"charges": "+2/0", "above_valence_band_eV": null, "below_conduction_band_eV": null}, {"charges": "0/-2", "above_valence_band_eV": 5.0, "below_conduction_band_eV": 1.28}]}, "ground_state": {"method": "r²SCAN", "program": "our DFT code", "energy_above_hull_meV_per_atom": 0, "magnetic_order": "none"}, "notes_on_the_results": {"notes": ["VASP then relaxed the perfect cell and five of the defect's structures in DD-RSH-CAM, on the same lattice. The perfect cell's atoms moved by up to 0.05 Å, which gained 0.12 eV, and the defect's structures were given the same moves beforehand. The valence-band top is the perfect cell's highest level, moved by r²SCAN's step from its k-point to the true top. The gap of 6.27 eV is DD-RSH-CAM's by our DFT code on r²SCAN's structure, plus the 0.11 eV by which relaxing widened it at the cell's k-point. DD-RSH-CAM's share of exact exchange falls from 100% at short range to 21% at long range, which is the inverse of the crystal's electronic permittivity, and is half way between at 0.3 Å. Where a band edge is made of d levels whose shell isn't full, DD-RSH-CAM's gap can be far too wide: by 1 to 3 eV in the monoxides from MnO to NiO (Liu et al., 2020, J. Phys.: Condens. Matter 32, 015502). In our tests it is 0.7 eV too wide in TiO₂, whose shell is empty, and in LiCoO₂, whose cobalt has no moment, it is 6.5 eV where HSE06 gives 4.2.", "The study in r²SCAN has these doubts. A hole traps itself beside it by 0.50 eV, and in the perfect crystal by 0.38 eV, so the defect hardly binds it, and the energy and levels at a charge of +1 aren't counted. Whether a charge more positive than 0 is stable isn't known, since that turns on an energy that this method can't give. The hybrid started only from its structures, so a level beside a charge of +1 isn't settled here either.", "With r²SCAN, VASP also relaxed the states that are stable or nearly so in a larger supercell, of 144 atoms whose images lie 12.5 Å apart, and corrected them likewise. That changed their energies by +0.11 eV at +2, +0.02 eV at +1, 0.00 eV at 0, −0.02 eV at −1 and −0.06 eV at −2. DD-RSH-CAM wasn't run in that cell, and its energies at those charges are given the same changes.", "As the Fermi level rises through the gap, the defect's charge seems to go from +2 to 0, then −2. (+2/0) isn't settled, and came out 1.28 eV above the valence-band top and 4.99 eV below the conduction-band bottom. It takes more than one electron at once (negative U), and there the charge +1 lies 0.12 eV higher. (0/−2) lies 5.00 eV above the valence-band top and 1.28 eV below the conduction-band bottom. It takes more than one electron at once (negative U), and there the charge −1 lies 0.25 eV higher.", "Counting from the valence-band top, the study from r²SCAN's energies, in HSE06's gap of 5.2 eV, has (+2/+1) at 0.44 eV; (+1/0) at 0.50 eV; (0/−2) at 4.39 eV. That puts (+2/+1) 4.77 eV, (+1/0) 4.71 eV and (0/−2) 0.82 eV below HSE06's conduction-band bottom. That study's energy at a charge of +1 isn't plain r²SCAN's, whose self-interaction tends to spread a carrier. The trapped hole's energy is taken from its orbital, as calculated in the same structure without that carrier. Not all of that study's levels are settled.", "At a charge of 0, it has 7 O at 2.04 to 2.37 Å, where Zr had 7 O at 2.05 to 2.28 Å. At a charge of −2, it has 6 O at 2.14 to 2.56 Å, where Zr had 7 O at 2.05 to 2.28 Å (of which 1 O is now 2.62 Å away). At a charge of +2, it has 7 O at 2.01 to 2.41 Å, where Zr had 7 O at 2.05 to 2.28 Å, and one O atom has moved 1.0 Å off its site, and two O have formed a bond of 1.47 Å.", "The defect's own relaxation in DD-RSH-CAM gained 0.05 eV at +2, 0.07 eV at +1, 0.02 eV at 0, 0.04 eV at −1 and 0.06 eV at −2. With self-interaction taken out, the study in r²SCAN traps a hole 0.50 eV from the valence-band top, at a charge of +1. Methods can differ by half an eV or more on such a carrier, even on one structure.", "The following capture's numbers are only for information, and aren't settled, since one of its two states isn't counted as stable. At a charge of −2 the defect can capture a hole from the valence-band top, which frees 4.75 eV. The atoms then move, by 1.9 amu^½ Å in mass-weighted distance, and give 1.18 eV to phonons, so the emission peaks at 3.57 eV. Of that relaxation, 0.31 eV is the correction for the cell's size, mostly for the ions' polarisation beyond it. The motion and its forces are only those within the cell. By the forces that set off that motion, the phonons' mean energy is 66 meV, and so the Huang–Rhys factor is 18. That makes the band 0.66 eV wide at half its height in the cold, and 0.71 eV at 300 K. The two states' parabolas cross 2.7 eV up, which is the classical barrier to capture without light. Any error in DD-RSH-CAM's gap passes into these energies. This capture is at the level (−1/−2), 4.75 eV above the valence-band top and 1.53 eV below the conduction-band bottom. That isn't among the levels above, since the state at a charge of −1 misses being stable by 0.25 eV where it comes nearest. In that state, with one unpaired electron and 50% of the atoms' spin on one Sn, it has 6 O at 2.07 to 2.38 Å, where Zr had 7 O at 2.05 to 2.28 Å (of which 1 O is now 2.53 Å away).", "This defect has no settled list of stable charges in HSE06 or DD-RSH-CAM, so the functionals aren't compared on those, or on whether it has donor or acceptor levels. The one level that can be compared is (0/−2): r²SCAN, HSE06 and DD-RSH-CAM put it 84%, 83% and 80% of the way up their gaps, and differ by 4% of the gap. Levels that aren't settled in HSE06 or DD-RSH-CAM are left out of this comparison, and the functionals may differ more on those. These results aren't independent: each hybrid starts from r²SCAN's structures and spins and tries no other charge, and r²SCAN takes HSE06's band edges.", "Across a series of dopants on Zr's site in this crystal, r²SCAN, HSE06 and DD-RSH-CAM mostly agree on the trend of the levels that all three give as values. Among 13 dopants, 30 pairs of those levels have the same charges and lie at least 5% of the gap apart in some functional, and all three put 29 of these pairs in the same order. That leaves out any level that one of them doesn't settle, on which they may agree less. On whether a dopant can turn positive, negative, both or neither anywhere in the gap, they agree for 10 of the 10 whose stable charges all three give."]}, "run_times": {"this_property": ["Our DFT code, r²SCAN DFPT permittivity and Born charges with their ground state (12 atoms, 72 k-points, further k-points of its own for the field's response): 9 s on 16 vCPUs (Intel Xeon).", "Our DFT code, RPA@r²SCAN dielectric matrix at one q-point with its ground state (12 atoms, 4 k-points, 1,272 empty bands, 150 eV screening cutoff): 15 s on 16 vCPUs (AMD EPYC).", "Our DFT code, DD-RSH-CAM single point (12 atoms, 40 k-points): 30 s on 16 vCPUs (Intel Xeon).", "Our DFT code, DD-RSH-CAM's screened stand-in single point with band energies (12 atoms, 40 k-points, bands at 5 k-points): 45 s on 16 vCPUs (AMD EPYC).", "Our DFT code, r²SCAN single point (12 atoms, 72 k-points): 8 s on 4 vCPUs (AMD EPYC).", "Our DFT code, HSE06 single point with band energies (12 atoms, 40 k-points, bands at 5 k-points): 29 s on 16 vCPUs (AMD EPYC).", "Our DFT code, r²SCAN single point with band energies (12 atoms, 126 k-points, bands at 4 k-points): 7 s on 4 vCPUs (AMD EPYC).", "Our DFT code, r²SCAN DFPT Γ-point phonons, permittivity and Born charges with their ground state (12 atoms, 72 k-points, further k-points of its own for the field's response): 28 s on 16 vCPUs (Intel Xeon).", "pydefect, finite-size charge corrections, 64 runs: 1 to 5 s each on 4 vCPUs, summing to 2.5 min.", "Its runs, timed or not, include those on the perfect crystal, and the semilocal search for the defect's structures."]}}